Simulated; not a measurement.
{"formula": "As2Te3", "space_group": "C2/m", "property": "orbital make-up of the electronic states", "method": {"name": "r²SCAN+rVV10, with Löwdin's projections of the states", "program": "our DFT code", "known_error": "In our tests on 61 crystals, our DFT code and VASP agreed within 0.05 eV on a centre and 1 point on a share nine times in ten, but another choice of orbitals often changes a share by 10 to 60% of itself, and typically moves a centre by 0.1 eV, or by 0.3 for an early metal's d and 0.7 for a metal's p."}, "notes": ["Our DFT code projects the states on free atoms' orbitals, made orthogonal by Löwdin's method, and our own script averages over energy, so counts and shares are approximate.", "A shell's centre is the mean energy of the middle 80% of its filled states, over all its element's atoms, and its marks are the means around their 10% and 90% points. Its count includes its share of the bonds, so a formally empty shell has one too.", "Energies are from the valence-band top, and states are counted down to −17 eV. A shell may have gaps between its marks, so its centre is a mean and needn't be a level. Weight in a distant band can pull a mark far out, and the centre too.", "The shares of the highest filled and the lowest empty state are means over any states that are degenerate with them. Those within 0.3 eV can differ, since a flatter band nearby can outweigh that state.", "The rest of the states lies in shells that aren't named, such as most elements' outer s, or in no orbital, as between the atoms.", "These states are calculated without spin–orbit coupling, which would split Te 5p.", "The remaining notes are on the crystal's structure and ground state.", "Without spin–orbit coupling, a narrow gap in r²SCAN+rVV10 of a compound of Sb, Te, Hg or Tl can be too wide as well as too narrow.", "With spin–orbit coupling a gap in r²SCAN+rVV10 is usually too narrow, so it needn't be nearer the real one than the gap without."], "values": {"filled_shells": {"As 4s": {"electrons_per_atom": 1.9, "centre_eV": -10.64, "lower_mark_eV": -13.7, "upper_mark_eV": -3.3}, "As 4p": {"electrons_per_atom": 3.0, "centre_eV": -3.94, "lower_mark_eV": -9.2, "upper_mark_eV": -1.8}, "Te 5s": {"electrons_per_atom": 1.9, "centre_eV": -11.0, "lower_mark_eV": -13.4, "upper_mark_eV": -6.7}, "Te 5p": {"electrons_per_atom": 4.1, "centre_eV": -2.65, "lower_mark_eV": -6.4, "upper_mark_eV": -0.6}}, "shares_within_0.3_eV_of_the_valence_band_top_percent": {"Te 5p": 82, "As 4s": 10, "As 4p": 5, "Te 5s": 1, "the rest": 2}, "shares_within_0.3_eV_of_the_conduction_band_bottom_percent": {"As 4p": 44, "Te 5p": 41, "Te 5s": 6, "As 4s": 3, "the rest": 6}, "shares_of_the_highest_filled_state_percent": {"Te 5p": 83, "As 4s": 12, "As 4p": 2, "the rest": 2}, "shares_of_the_lowest_empty_state_percent": {"As 4p": 53, "Te 5p": 29, "Te 5s": 11, "As 4s": 3, "the rest": 5}}, "structure": {"cell": {"a": 14.626, "b": 4.022, "c": 9.992, "beta": 94.76}, "sites": [["As", "4i", 0.1181, 0, 0.4388], ["As", "4i", 0.2951, 0, 0.8587], ["Te", "4i", 0.1284, 0, 0.9681], ["Te", "4i", 0.2787, 0, 0.336], ["Te", "4i", 0.4649, 0, 0.7119]], "relaxed_in": "r²SCAN+rVV10", "starting_structure": "a measured one from the Crystallography Open Database"}, "ground_state": {"method": "r²SCAN+rVV10", "program": "our DFT code", "energy_above_hull_meV_per_atom": 0, "magnetic_order": "none"}, "run_times": {"this_property": ["Our DFT code, r²SCAN+rVV10 single point with density of states (10 atoms, 192 k-points, 1,176-point k-mesh for the density of states): 83 s on 16 vCPUs (AMD EPYC)."]}}